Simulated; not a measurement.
{"formula": "TaGeSi", "space_group": "P4/nmm", "property": "Bader charges", "method": {"name": "r²SCAN, with Bader's analysis of the density", "program": "our DFT code", "known_error": "In our tests on over 100 crystals, our DFT code's and VASP's mean charges of an element differed by 0.01 e in the median, and by about 0.3 e at most, in perchlorates, where our DFT code's match a calculation with all the electrons."}, "notes": ["A Bader charge is not an oxidation state: in a salt it's usually smaller, and in an alloy it also counts how the atoms share the space.", "Our own script averages the atoms' charges, and gives any maximum of the density on a bond between two like atoms of a non-metal or metalloid to those atoms.", "Electrons between the atoms, as in an electride, count as an atom's unless the density has a maximum there.", "The values leave out spin–orbit coupling."], "caution": "The crystal's structure or ground state is in some doubt; see the notes after the results.", "structure": {"origin_choice": 2, "cell": {"a": 3.452, "c": 8.089}, "sites": [["Ta", "2c", 0.25, 0.25, 0.2482], ["Ge", "2c", 0.25, 0.25, 0.5939], ["Si", "2a", 0.75, 0.25, 0]], "relaxed_in": "r²SCAN", "starting_structure": "a calculated one from the Alexandria database"}, "values": {"mean_charges_e": {"Ta": 1.09, "Ge": -0.6, "Si": -0.49}, "mean_basin_volumes_Å3": {"Ta": 14.8, "Ge": 18.2, "Si": 15.2}}, "ground_state": {"method": "r²SCAN", "program": "our DFT code", "energy_above_hull_meV_per_atom": 94, "magnetic_order": "none"}, "notes_on_the_results": {"notes": ["The remaining notes are on the crystal's structure and ground state.", "Another structure of this formula, one from the Materials Project in space group P3_212, lies 10 meV per atom below the crystal."]}, "run_times": {"this_property": ["Our DFT code, r²SCAN single point with Bader charges (6 atoms, 864 k-points): 15 s on 4 vCPUs (AMD EPYC)."]}}